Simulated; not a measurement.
{"formula": "Li2OsO4", "space_group": "P-1", "property": "refractive index and optical absorption", "method": {"name": "r²SCAN by independent particles, moved to HSE06's gap, without excitons, local fields, phonons or spin–orbit coupling", "program": "dft", "known_error": "We have no test on magnets, and in our tests on 54 other crystals with direct gaps over 1.2 eV, it missed the refractive index measured below the gap by 3% on average."}, "notes": ["Spin–orbit coupling, which is left out, may change the gap and this spectrum.", "The onsets share the error of HSE06's gap. In our one test on a magnet of a 4d or 5d metal HSE06's gap was about 2 eV wider than the measured one, and in 44 magnetic insulators of 3d metals it missed by 0.7 eV on average.", "The remaining notes are on the crystal's structure and ground state.", "The magnetic orders were compared without spin–orbit coupling, which is strong on Os, and can change which is lowest.", "r²SCAN can choose the wrong magnetic order, or give one to a crystal that really has none."], "caution": "Some of these results are doubtful; see the notes after them.", "structure": {"cell": {"a": 5.203, "b": 5.383, "c": 5.765, "alpha": 114.76, "beta": 90.44, "gamma": 92.41}, "sites": [["Li", "2i", 0.1969, 0.0898, 0.1764], ["Li", "2i", 0.2878, 0.8381, 0.5069], ["Os", "2i", 0.2452, 0.4749, 0.8401], ["O", "2i", 0.0814, 0.7173, 0.1987], ["O", "2i", 0.1525, 0.7626, 0.7802], ["O", "2i", 0.3448, 0.2238, 0.5341], ["O", "2i", 0.4053, 0.3257, 0.0492]], "relaxed_in": "r²SCAN", "starting_structure": "a calculated one, made by putting other elements into a structure from the Materials Project or the Crystallography Open Database and relaxing it with the learned potential PET-OMat"}, "values": {"refractive_index_at_long_wavelengths": 2.39, "electronic_permittivity": 5.7, "refractive_index_at_589_nm": 3.02, "refractive_index_at_589_nm_by_polarisation": {"at 30° from c": 2.43, "nearly perpendicular to the ac plane": 2.6, "at 30° from a": 3.84}, "birefringence_at_long_wavelengths": 0.461, "birefringence_at_589_nm": 1.408, "abbe_number": null, "onset_of_direct_absorption_at_1_per_μm_eV": 1.98, "onset_above_band_gap_eV": 0.07, "onset_of_direct_absorption_at_10_per_μm_eV": 2.2, "direct_absorption_at_589_nm_per_μm": 2.6, "efficiency_of_an_ideal_solar_cell_0.5_μm_thick_by_direct_absorption_percent": 21.8}, "ground_state": {"method": "r²SCAN", "program": "dft", "energy_above_hull_meV_per_atom": 8, "magnetic_order": "antiferromagnetic"}, "notes_on_the_results": {"notes": ["Every transition is moved up by 1.21 eV, which makes the least direct gap 1.96 eV, as in HSE06. The band gap in HSE06 is 1.91 eV, and without phonons nothing is absorbed between the two.", "The transition across r²SCAN's least direct gap is forbidden or nearly so: its Kane energy 2|p|²/m is under 0.01 eV. No transition at that point up to 3.0 eV higher has a mean Kane energy of 1 eV.", "Some polarisation reaches 1 per μm at 1.96 eV, and at 2.16 eV all of them do, a spread of 0.20 eV. The first polarisation lies at 23° from a and the last at 20° from b, 89° apart.", "Up to 9 eV, the mean ε₂, smoothed by 0.1 eV, has peaks of 5.4 at 2.7 eV and 6.6 at 5.0 eV.", "Light of 589 nm lies above the direct gap, so the index there is the real part of a complex one, which we haven't tested and which can change fast with the wavelength. The mean index rises by 0.2031 from 656 to 486 nm, for an Abbe number of 10.1, which doesn't count, since the crystal absorbs at or near those wavelengths.", "Sunlight (AM1.5G) offers 16.8 mA/cm² above the band gap of 1.91 eV, of which a film 500 nm thick on a mirror, with no reflection at its front, absorbs 14.7 by direct transitions. With only the radiative loss of a perfect absorber with that gap, a film's efficiency would be 21.8%. That is as uncertain as the absorption near the edge.", "The shift exceeds the gap that it corrects, so the strength of the absorption near the edge is uncertain. Where that absorption is strong, the index is uncertain too, even at long wavelengths. In a magnet one shift for all transitions is crude, and those within an ion's own shell, which colour many such crystals, are missing. If p, d or f levels of Os form a band edge, spin–orbit coupling mixes them, which can brighten a weak or forbidden transition, though not one that parity forbids, and can shrink the spread between polarisations.", "The remaining notes are on the crystal's structure and ground state.", "The crystal's relaxation began in space group C2/c with 14 atoms in the primitive cell, and didn't keep that symmetry.", "Without a U, the gap in r²SCAN of a compound with moments on an open d shell can be several times too narrow."]}, "run_times": {"this_property": ["HSE06 single point with band energies (28 atoms, 32 k-points, bands at 7 k-points, spin-polarised): 80 s on 16 vCPUs (AMD EPYC).", "r²SCAN single point with independent-particle optics (28 atoms, 144 k-points, 182 bands, k·p interpolation between the k-points, spin-polarised): 1.9 min on 16 vCPUs (Intel Xeon).", "r²SCAN single point with independent-particle optics (28 atoms, 144 k-points, 1 k-point for the optics, 55 empty bands, spin-polarised): 57 s on 16 vCPUs (Intel Xeon).", "Together these used 67 vCPU-minutes."]}}